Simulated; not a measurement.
{"formula": "Sc", "space_group": "P6_3/mmc", "property": "relaxed structure and ground state", "method": {"name": "LAK", "program": "VASP 6.6.1", "in_general": "The crystal is relaxed with density functional theory in VASP, a plane-wave PAW code, using LAK, a meta-GGA functional, with spin. DFT starts from a learned potential's guess (PET-MAD or PET-OMat) where that lies near the starting structure, and from the starting structure too where the guess goes far. A few collinear magnetic orders are tried wherever a moment survives, and the relaxation keeps the starting symmetry unless such an order lowers it. All this is at 0 K, for perfectly ordered crystals, without zero-point energy, spin–orbit coupling, a Hubbard U or long-range dispersion forces. VASP gives the energies, forces and stresses, and our own optimiser moves the atoms and the cell, with the stress corrected for the finite cutoff."}, "values": {"volume_Å3_per_atom": 25.69, "density_g_per_cm3": 2.91, "formation_energy_eV_per_atom": 0.0, "band_gap_eV": 0.0, "magnetic_order": "ferromagnetic", "net_spin_moment_μB_per_formula_unit": 0.67, "largest_atomic_spin_moment_μB": 0.44}, "structure": {"cell": {"a": 3.315, "c": 5.398}, "sites": [["Sc", "2c", "1/3", "2/3", 0.25]], "relaxed_in": "LAK", "starting_structure": "a measured one from the Crystallography Open Database", "before_relaxation": {"space_group": "P6_3/mmc", "cell": {"a": 3.309, "c": 5.268}, "sites": [["Sc", "2c", "1/3", "2/3", 0.25]]}}, "measured": ["Measured at an unlisted temperature: a = 3.309 Å and c = 5.268 Å (Saw et al., Physical Review B, 1983; COD 9011704). The relaxed volume is 2.8% larger."], "notes_on_the_results": {"notes": ["Relaxed Sc: space group P6_3/mmc, 2 atoms in the primitive cell, 25.69 Å³ per atom, 2.91 g/cm³", "Neighbours: Sc has 12 Sc (6 at 3.31 and 6 at 3.32 Å) [anticuboctahedron].", "Formation energy: 0.000 eV per atom, from hcp Sc (space group P6_3/mmc, ferromagnetic in LAK, unlike the real metal).", "Magnetism: ferromagnetic, with a net moment of 0.67 μB per formula unit (μ₀M = 0.306 T). The moments within atomic spheres, whose radii are about 0.4 of each atom's shortest bond and so grow with it, are Sc 0.44 μB.", "This is the lowest state found from eight collinear starts. On the structure relaxed from parallel spins, rougher runs with fewer k-points give the states these energies in meV per Sc, by the share of Sc–Sc pairs that are opposed: parallel, 0; 1/4 at 3.31 Å and 1/3 at 5.74 Å, +12.6; half at 3.31 Å and 2/3 at 5.74 Å (0.2 μB on Sc), +32; half at 3.31 Å and 4/9 at 5.74 Å (0.2 μB on Sc), +42. With each relaxed and with the full k-points, the best other state lies 12.9 meV per Sc higher. The list leaves out the state without moments, which lies at +48.", "Band gap (LAK): none, so it is a metal. The density of states at the Fermi level, averaged over about 0.1 eV, is 0.82 per eV per atom. Its spin polarisation is 20%, in favour of the minority spin."]}, "run_times": {"this_calculation": ["VASP, LAK single point, 9 runs (light settings): from 34 s (2 atoms, 144 k-points, spin-polarised) to 16 min (8 atoms, 252 k-points, spin-polarised) on 4 vCPUs (AMD EPYC), summing to 48 min.", "VASP, LAK single point (4 atoms, 576 k-points, spin-polarised, light settings): 2.8 min on 16 vCPUs (AMD EPYC).", "The learned potential PET-OMat, finite-difference Hessian to precondition DFT's relaxation, 4 runs: from 7 s to 8 s (both of those: 4 atoms) on 4 vCPUs (AMD EPYC), summing to 31 s.", "VASP, LAK relaxation (2 atoms, 1,152 k-points, spin-polarised, 4 steps): 4.9 min on 4 vCPUs (AMD EPYC).", "VASP, LAK relaxation, 3 runs (spin-polarised): from 3.1 min (4 atoms, 243 k-points, 3 steps) to 6.9 min (4 atoms, 1,280 k-points, 3 steps) on 16 vCPUs, summing to 14 min.", "VASP, LAK single point with band energies (2 atoms, 2,560 k-points, bands at 188 k-points, spin-polarised): 1.7 min on 16 vCPUs (Intel Xeon).", "Together these used 8.6 vCPU-hours."]}}